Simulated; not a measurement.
{"material": "amorphous Si₇₂B₂₈ oxide", "family": "silicate glasses and oxynitrides", "design": {"base": "Si", "second": "B", "second_percent": 28, "third": null, "third_percent": 0, "fourth": null, "fourth_percent": 0, "nitrogen": 0}, "nominal_atomic_percent": {"B": 9.79, "O": 65.03, "Si": 25.17}, "method": "One cell of this glass, which learned potentials quenched from the melt and DFT then relaxed. One cell's values scatter about the glass's. Springs kept the hot anions from pairing. So fast a quench leaves more disorder than a real glass has, and the composition may really crystallise or unmix. VASP then calculated the cells in r²SCAN+rVV10 at one k-point, without spin. A learned potential proposes how the ions follow a strain or a field, and directions in which it slides are pinned. That can leave one cell's modulus a fifth too high. The moduli are Voigt's averages, an upper bound. Neighbours are counted within 1.32 times the cation's usual distance to its three nearest anions, and their means are over the cations. The mean bond length averages each kind of bond's median. The formation energy is from the elements' crystals and molecules, with no correction. The electrons' responses are plain r²SCAN's. The spectrum is of independent electrons on a finer mesh, with the empty bands raised by HSE06's shift. Tauc's line is fitted where α is 30,000 to 200,000 per cm, and no gap is given where it ends well below the cells' lowest transitions. The index is at 633 nm, from ε∞ in a finite field, with that spectrum's dispersion.", "check_against_measurements": {"summary": "Against measurements on dense films and bulk glasses of oxides and oxynitrides, this method's mean error, and its root-mean-square error in a change, were: density 1% low and 5% (45 cases); Young's modulus 18% low and 21% (29 cases); index 1% high and 3% (34 cases); dielectric constant κ 3% low and 37% (76 cases); Tauc gap 13% low and 23% (31 cases, and 1 with no value). Over amorphous materials of all sorts, they were 1% high and 2% for 50 bond lengths, and 1% high and 13% for 53 coordination numbers. No formation energy or thermal conductivity was compared.", "properties": {"density": {"bar": "met", "least_change_taken_as_resolved": "12%"}, "Young's modulus": {"bar": "missed, with an error in a change of 21% (23% among films), against a bar of 11% and 64% for predicting no change", "least_change_taken_as_resolved": "26%"}, "refractive index": {"bar": "missed, with an error in a change of 4.1% among films, against a bar of 3.5% and 19% for predicting no change", "least_change_taken_as_resolved": "7%"}, "dielectric constant κ": {"bar": "missed, with an error in a change of 37% (45% among films), against a bar of 15% and 90% for predicting no change", "least_change_taken_as_resolved": "57%"}, "Tauc gap": {"bar": "missed, with an error in a change of 23%, against a bar of 9% and 39% for predicting no change", "least_change_taken_as_resolved": "26%"}, "mean bond length": {"bar": "missed, with an error in a change of 2.7% among films, against a bar of 2% and 22% for predicting no change", "least_change_taken_as_resolved": "4%"}, "mean coordination number": {"bar": "missed, with an error in a change of 13% (15% among films), against a bar of 10% and 69% for predicting no change", "least_change_taken_as_resolved": "17%"}}}, "atoms_in_the_cell": {"B": 10, "O": 65, "Si": 25}, "density_g_per_cm3": 2.114, "youngs_modulus_gpa": 55.091, "mean_coordination": 3.714, "mean_bond_length_angstrom": 1.562, "formation_energy_ev_per_atom": -2.863, "static_dielectric_constant": 3.635, "refractive_index": 1.458, "tauc_gap_ev": 8.144, "bulk_modulus_gpa": 32.654, "shear_modulus_gpa": 22.6, "electronic_dielectric_constant": 2.104, "hse06_gap_between_levels_at_gamma_ev": 7.508, "failures": [], "structure_from_the_learned_potential": {"cubic_cell_side_angstrom": 11.344, "positions_angstrom": {"B": [[0.292, 0.135, 4.101], [1.396, 5.49, 1.662], [3.448, 9.874, 0.775], [10.379, 10.511, 10.418], [6.426, 7.096, 8.383], [3.574, 10.313, 9.823], [4.93, 5.735, 1.373], [1.88, 7.863, 0.843], [10.397, 9.564, 4.759], [10.7, 8.506, 0.577]], "O": [[9.619, 6.596, 6.875], [9.562, 1.857, 1.423], [4.838, 2.193, 5.527], [7.976, 2.268, 8.494], [7.866, 11.16, 1.179], [5.252, 6.8, 2.167], [0.722, 8.525, 0.563], [1.569, 3.035, 6.241], [2.016, 6.503, 0.984], [6.861, 6.078, 9.177], [0.173, 10.108, 4.185], [10.281, 8.213, 4.872], [4.01, 9.491, 8.828], [9.393, 10.402, 5.188], [3.395, 2.095, 1.377], [3.533, 3.827, 10.846], [2.672, 7.402, 7.84], [3.402, 1.039, 3.693], [4.301, 4.629, 1.914], [6.766, 8.367, 8.705], [11.32, 10.415, 9.44], [9.149, 1.5, 4.033], [5.803, 4.05, 7.103], [7.657, 1.941, 11.038], [0.777, 6.712, 6.05], [0.909, 0.955, 7.821], [10.025, 9.423, 11.173], [7.337, 11.005, 3.736], [7.783, 0.917, 6.143], [3.545, 5.106, 6.418], [6.075, 9.407, 2.007], [4.091, 8.921, 6.301], [9.154, 8.899, 7.916], [6.834, 9.418, 6.368], [3.534, 2.951, 7.811], [1.753, 9.806, 7.526], [5.066, 10.881, 5.069], [8.467, 4.318, 10.132], [5.237, 5.721, 0.033], [1.773, 4.191, 1.458], [0.431, 5.767, 2.567], [10.221, 5.542, 4.617], [0.154, 7.431, 8.463], [5.677, 8.324, 4.305], [5.682, 6.763, 7.265], [1.496, 5.036, 7.97], [9.719, 0.337, 10.638], [9.202, 5.335, 2.236], [10.74, 3.386, 3.181], [4.318, 5.347, 8.907], [7.879, 6.45, 0.307], [5.712, 1.378, 7.786], [0.502, 0.894, 5.207], [9.996, 7.667, 1.38], [9.335, 6.777, 9.557], [2.478, 11.127, 9.666], [0.046, 0.766, 2.916], [3.161, 10.75, 1.766], [5.977, 3.532, 9.925], [5.497, 0.633, 2.082], [7.573, 10.934, 8.388], [7.707, 7.48, 2.735], [2.899, 0.639, 6.197], [3.039, 8.571, 0.837], [4.189, 10.28, 11.036]], "Si": [[8.704, 0.955, 0.399], [10.569, 6.78, 5.56], [6.689, 10.892, 2.25], [1.253, 10.925, 8.608], [4.091, 0.813, 5.118], [4.859, 5.36, 7.374], [3.885, 0.8, 2.177], [2.486, 4.043, 7.131], [10.49, 4.967, 3.143], [4.978, 2.639, 7.083], [4.808, 4.612, 10.247], [10.217, 1.9, 2.883], [3.258, 3.665, 1.081], [6.158, 7.981, 2.795], [1.476, 1.407, 6.369], [8.688, 6.763, 1.668], [7.304, 1.031, 7.686], [8.139, 5.9, 10.165], [3.132, 8.928, 7.581], [1.282, 6.623, 7.597], [9.889, 7.466, 8.221], [7.516, 3.028, 9.867], [5.439, 9.361, 5.521], [7.602, 9.424, 7.804], [8.402, 0.283, 4.785]]}}, "structure_relaxed_by_dft": {"cubic_cell_side_angstrom": 11.327, "positions_angstrom": {"B": [[0.311, 0.127, 4.081], [1.396, 5.469, 1.664], [3.461, 9.857, 0.771], [10.354, 10.489, 10.392], [6.409, 7.098, 8.378], [3.569, 10.315, 9.803], [4.914, 5.722, 1.37], [1.887, 7.839, 0.836], [10.392, 9.54, 4.751], [10.679, 8.487, 0.584]], "O": [[9.606, 6.586, 6.881], [9.551, 1.862, 1.411], [4.836, 2.201, 5.515], [7.968, 2.281, 8.474], [7.86, 11.144, 1.178], [5.233, 6.787, 2.168], [0.718, 8.488, 0.566], [1.571, 3.035, 6.224], [2.032, 6.481, 0.996], [6.847, 6.076, 9.168], [0.182, 10.082, 4.17], [10.264, 8.192, 4.867], [4.004, 9.494, 8.803], [9.392, 10.381, 5.191], [3.395, 2.075, 1.363], [3.514, 3.821, 10.817], [2.677, 7.394, 7.821], [3.387, 1.044, 3.694], [4.287, 4.608, 1.902], [6.749, 8.37, 8.709], [11.282, 10.383, 9.403], [9.14, 1.476, 4.013], [5.798, 4.057, 7.092], [7.635, 1.936, 11.017], [0.775, 6.693, 6.048], [0.892, 0.96, 7.805], [10.005, 9.403, 11.156], [7.334, 10.956, 3.733], [7.772, 0.914, 6.13], [3.535, 5.106, 6.396], [6.066, 9.383, 1.989], [4.08, 8.917, 6.278], [9.141, 8.892, 7.912], [6.823, 9.409, 6.367], [3.533, 2.955, 7.803], [1.742, 9.794, 7.503], [5.07, 10.878, 5.061], [8.454, 4.317, 10.13], [5.215, 5.72, 0.027], [1.759, 4.165, 1.455], [0.429, 5.752, 2.57], [10.192, 5.529, 4.617], [0.163, 7.425, 8.462], [5.667, 8.319, 4.296], [5.675, 6.769, 7.249], [1.5, 5.03, 7.972], [9.703, 0.338, 10.615], [9.188, 5.316, 2.229], [10.726, 3.374, 3.189], [4.306, 5.352, 8.884], [7.855, 6.45, 0.316], [5.705, 1.38, 7.774], [0.518, 0.885, 5.187], [9.97, 7.66, 1.396], [9.324, 6.772, 9.555], [2.453, 11.106, 9.652], [0.061, 0.761, 2.893], [3.174, 10.714, 1.782], [5.962, 3.533, 9.902], [5.494, 0.63, 2.1], [7.567, 10.928, 8.386], [7.69, 7.456, 2.751], [2.904, 0.645, 6.206], [3.039, 8.559, 0.809], [4.191, 10.294, 11.016]], "Si": [[8.691, 0.957, 0.393], [10.546, 6.765, 5.56], [6.684, 10.866, 2.246], [1.233, 10.909, 8.589], [4.086, 0.82, 5.115], [4.851, 5.367, 7.352], [3.881, 0.792, 2.183], [2.484, 4.043, 7.119], [10.472, 4.953, 3.145], [4.977, 2.645, 7.072], [4.79, 4.611, 10.224], [10.21, 1.892, 2.871], [3.243, 3.643, 1.071], [6.144, 7.962, 2.79], [1.473, 1.407, 6.358], [8.67, 6.749, 1.676], [7.299, 1.036, 7.674], [8.121, 5.9, 10.158], [3.125, 8.924, 7.56], [1.286, 6.615, 7.595], [9.88, 7.463, 8.222], [7.502, 3.031, 9.851], [5.433, 9.355, 5.511], [7.59, 9.417, 7.806], [8.394, 0.267, 4.779]]}}, "run_times": ["melt and quench on the learned potential PET-MAD-S 1.6, 6 runs (100 to 103 atoms): 3,117 to 4,830 s each on 4 vCPUs (AMD EPYC, Intel Xeon).", "r²SCAN+rVV10 relaxation in VASP, 6 runs (100 to 103 atoms): 241 to 648 s each on 16 vCPUs (AMD EPYC, Intel Xeon).", "r²SCAN response to a field in VASP, 4 runs (100 to 103 atoms): 569 to 1,687 s each on 16 vCPUs (AMD EPYC, Intel Xeon).", "r²SCAN response to a field in VASP (again, by damped steps, as the Born charges had missed their sum rule), 3 runs (100 to 103 atoms): 1,011 to 1,129 s each on 16 vCPUs (Intel Xeon).", "r²SCAN+rVV10 force constants in VASP, 4 runs (100 to 103 atoms): 409 to 739 s each on 16 vCPUs (AMD EPYC, Intel Xeon).", "r²SCAN+rVV10 elastic constants in VASP, 6 runs (100 to 103 atoms): 703 to 1,034 s each on 16 vCPUs (AMD EPYC, Intel Xeon).", "HSE06 levels in VASP, 4 runs (100 to 103 atoms): 112 to 147 s each on 16 vCPUs (AMD EPYC, Intel Xeon).", "r²SCAN optical spectrum in VASP, 4 runs (100 to 103 atoms): 348 to 717 s each on 16 vCPUs (AMD EPYC, Intel Xeon)."]}